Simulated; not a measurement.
{"material": "amorphous Si₀.₆Ta₀.₄O₁.₆N₀.₄ on monolayer MoTe₂", "family": "amorphous insulators on monolayer channels", "design": {"channel": "MoTe2", "host": "Si", "guest": "Ta", "share": 0.4, "nitrogen": 0.2}, "what": "band alignment of amorphous Si₀.₆Ta₀.₄O₁.₆N₀.₄ and monolayer MoTe₂, as the mean of 16 stacks", "method": "A stack is periodic, with one perfect trigonal prismatic sheet of 12 formula units between the two faces of a film of the insulator. The film was melted and quenched alone by the learned potential PET-MAD, with every mass set to 25 u, and four hydrogens on each face, which extra anions balance (two H₂O in an oxide). Restraints kept it within 21 Å, the anions apart, and each hydrogen on an anion near its face. That potential, with D3's dispersion, laid the sheet on the film and set the stack's height. Then r²SCAN+rVV10 relaxed its atoms for up to about eight steps at Γ, and r²SCAN at one other k-point lined up the sheet and the film's middle by the potentials at their atoms. The insulator's edges are medians over 6 cells of the glass alone, which PET-MAD quenched and r²SCAN relaxed. They are from PBE0 with 1/ε∞ of exact exchange, in one snapshot of PET-MAD's zero-point and 300 K vibrations. The sheet is cut from the 2H crystal, as r²SCAN+rVV10 relaxes that. Its edges are the free sheet's in HSE06, each moved as spin–orbit coupling moves r²SCAN's. The code is our DFT code, but for the crystal, the spin–orbit shifts and the glass's ε∞, which are VASP's. The optical permittivity is from r²SCAN in VASP.", "check_against_measurements": {"summary": "This method failed its check, against 20 barriers for holes by photoemission on MoS₂ and WS₂ of one or more layers. A change of insulator was 1.31 eV off (root mean square), where 0.5 was allowed and predicting no change gives 1.28. The values were 1.0 eV off, and the worst, one each of TiO₂ and ZnO, 2.5 eV. Three changes of channel on silica were 0.95 eV off, against 0.57. Six conduction edges by internal photoemission were from 0.4 eV too low to 1.4 eV too high. These figures are from before hydrogen was tethered to the anions in the melt. The channel's gap, which the barrier for electrons subtracts, is unchecked, as are the density, the permittivity and the bonds.", "properties": {}}, "caveats": ["The barriers rest on the dipoles of the film's faces, which the potential and the assumed amount of hydrogen set, and the standard errors leave that out. The potential feels no long-range field, and nothing keeps a film unpolarised. So a stack's barriers are for the film's middle, between faces whose own can differ by 2 eV. An insulator that is grown on a sheet may meet it quite differently, and its screening of the sheet's gap isn't included.", "A stack has a gap if r²SCAN gives it over 0.3 eV at its one k-point. The others are averaged in, and the mean is unsound if they are the majority.", "By our own rule, a cell is partly crystallised if its cations' strongest Bragg peak is over half a perfect crystal's. Glassy ones have 0.15 to 0.4 of it, and some lie between.", "The hybrid's gaps of these glasses can miss those of real films by about 2 eV either way. Silica's is 9.9 eV against a measured 8.9 (Afanas'ev and Stesmans, 2000).", "The quick quench leaves defects in some films, such as molecules of water, or silicon with under four anions."], "against_photoemission": "This very pair wasn't compared. In the check's SiO₂ on multilayer MoTe₂, the insulator's conduction edge over the channel's valence edge is 0.28 eV below one group's measured value. Nitrogen moves the valence edge, and this design may miss by another amount.", "percent_of_stacks_with_a_gap": 93.75, "channel_gap_ev": 1.373, "values": {"electron_barrier_ev": 0.957, "hole_barrier_ev": 3.138, "insulator_gap_ev": 5.468, "density_g_cm3": 4.424, "optical_permittivity": 3.121}, "standard_errors_of_sampling": {"electron_barrier_ev": 0.125, "hole_barrier_ev": 0.138, "insulator_gap_ev": 0.139, "density_g_cm3": 0.064, "optical_permittivity": 0.051}, "standard_deviation_between_stacks_ev": 0.334, "with_the_glass_edges_from": {"r2scan": {"electron_barrier_ev": 0.17, "hole_barrier_ev": 1.921}, "hse06": {"electron_barrier_ev": 0.497, "hole_barrier_ev": 2.522}, "dielectric_dependent_pbe0_at_rest": {"electron_barrier_ev": 1.097, "hole_barrier_ev": 3.247}}, "partly_crystallised_but_counted_with_the_rest": {"stacks": "0 of 16", "cells_of_the_glass": "0 of 6"}, "estimate_for_four_sheets": {"how": "No such stack was calculated. Four free sheets' edges are placed by the potentials at their outermost sheet's atoms, in the monolayer's line-up. They are from a 6×6 k-mesh, which can widen the gap by about 0.1 eV.", "electron_barrier_ev": 0.977, "hole_barrier_ev": 3.131, "channel_gap_ev": 1.36}, "definitions": "The barrier for holes is the channel's valence edge less the insulator's, and that for electrons is the insulator's conduction edge less the channel's. By our own rule, the glass's valence edge passes over one filled level for every 20 anions, which in oxides usually puts it 0.2 to 0.7 eV under the highest, and with nitrogen can put it further. Its conduction edge passes over up to as many empty levels that are spread over fewer than ten atoms.", "run_times": ["r²SCAN and HSE06 on the channel in our DFT code, 2 runs (3 to 12 atoms): 17 to 235 s each on 16 vCPUs (AMD EPYC, Intel Xeon).", "melt, quench and vibrations of the glass with PET-MAD, 6 runs (105 atoms): 845 to 952 s each on 4 vCPUs (Intel Xeon).", "r²SCAN relaxation of the glass in our DFT code, 6 runs (105 atoms): 141 to 367 s each on 16 vCPUs (AMD EPYC, Intel Xeon).", "levels of the glass in our DFT code, once with HSE06 and twice with dielectric-dependent PBE0, 6 runs (105 atoms): 187 to 433 s each on 16 vCPUs (AMD EPYC, Intel Xeon).", "melt and quench of the film with PET-MAD, 16 runs (162 atoms): 2,442 to 3,248 s each on 4 vCPUs (AMD EPYC).", "relaxation of the sheet on the film with PET-MAD and D3, 16 runs (198 atoms): 333 to 951 s each on 4 vCPUs (AMD EPYC, Intel Xeon).", "r²SCAN+rVV10 relaxation of the stack in our DFT code, 16 runs (198 atoms): 106 to 210 s each on 16 vCPUs (AMD EPYC, Intel Xeon)."]}